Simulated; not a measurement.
{"formula": "Ba3Mg2Cu2P4", "space_group": "P-3m1", "property": "band gap", "method": {"name": "HSE06, without phonons or spin–orbit coupling, but for the values that name the coupling", "program": "dft", "known_error": "In our tests on 80 compounds of Cu or Ag, HSE06 missed the measured gap by 0.35 eV on average, and was usually too narrow."}, "values": {"band_gap_eV": 0.73, "gap_type": "indirect", "valence_top_at": "Γ", "conduction_bottom_at": "L", "least_direct_gap_eV": 1.3, "least_direct_gap_at": "Γ", "band_gap_with_spin_orbit_eV": 0.7}, "structure": {"cell": {"a": 4.276, "c": 16.753}, "sites": [["Ba", "1a", 0, 0, 0], ["Ba", "2c", 0, 0, 0.2706], ["Mg", "2d", "1/3", "2/3", 0.4442], ["Cu", "2d", "1/3", "2/3", 0.8645], ["P", "2d", "1/3", "2/3", 0.1353], ["P", "2d", "1/3", "2/3", 0.6018]], "relaxed_in": "r²SCAN", "starting_structure": "a calculated one, made by putting other elements into a structure from the Materials Project or the Crystallography Open Database and relaxing it with the learned potential PET-OMat"}, "ground_state": {"method": "r²SCAN", "program": "dft", "energy_above_hull_meV_per_atom": 8, "band_gap_eV": 0.28, "magnetic_order": "none"}, "notes_on_the_results": {"notes": ["The gap with spin–orbit coupling is HSE06's, less the 0.03 eV that the coupling takes from the gap in r²SCAN on this structure."]}, "run_times": {"this_property": ["HSE06 single point with band energies (11 atoms, 98 k-points, bands at 3 k-points): 31 s on 16 vCPUs (AMD EPYC).", "r²SCAN+SOC single point with band energies (11 atoms, 98 k-points, with a search for the band edges over many further k-points): 9 s on 16 vCPUs (AMD EPYC).", "Together these used 11 vCPU-minutes.", "Of these, the runs added for a study of the band edges with spin–orbit coupling (methods run: r²SCAN+SOC) used 2.4 vCPU-minutes.", "A calculation may also rest on runs that weren't added for it."]}}